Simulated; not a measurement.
{"formula": "KOs2O6", "space_group": "Fd-3m", "property": "magnetic ordering temperature, exchange couplings and magnons", "method": {"name": "r²SCAN linear response, with a classical Monte Carlo", "program": "The DFT code and UppASD 6.0.2"}, "notes": ["These values belong to the calculated collinear order, which may well not be the real one, and another order would have others.", "The spins are turned slightly, with all the electrons free to relax, and the energy is mapped on E = −Σ J e·e over pairs of unit vectors, so a positive J favours parallel spins.", "The model leaves out anisotropy, which can hold a collinear order against a small gain.", "The Curie–Weiss temperature is much rougher than an ordering temperature, and can have the wrong sign where couplings compete.", "A coupling's neighbours are the number of such pairs that an atom of its first site has, on average.", "The values leave out spin–orbit coupling.", "The remaining notes are on the crystal's structure and ground state.", "A real form can lie above another if it is made at high pressure or temperature. DFT can also misrank two forms, as r²SCAN puts rutile above anatase, and hcp Co above bcc.", "Without a U, r²SCAN can turn an insulating oxide or halide with moments into a metal.", "The magnetic orders were compared without spin–orbit coupling, which is strong on Os, and can change which is lowest.", "r²SCAN can give a metal moments that are too large, or that the real one lacks, and can choose the wrong order."], "caution": "Some of these results are doubtful; see the notes after them.", "structure": {"origin_choice": 2, "cell": {"a": 10.088}, "sites": [["K", "8a", 0.125, 0.125, 0.125], ["Os", "16d", 0.5, 0.5, 0.5], ["O", "48f", 0.433, 0.125, 0.125]], "relaxed_in": "r²SCAN", "starting_structure": "a measured one from the Crystallography Open Database"}, "values": {"neel_temperature_K": null, "mean_field_temperature_K": null, "curie_weiss_temperature_K": -858, "model_keeps_the_order": false, "magnon_bandwidth_meV": null, "mean_spins_with_what_they_induce_μB": {"Os": 1.35}, "chief_couplings": [{"pair": "Os–Os", "distance_Å": 3.57, "neighbours": 2, "spins": "opposed", "J_meV": -39.5}, {"pair": "Os–Os", "distance_Å": 3.57, "neighbours": 2, "spins": "opposed", "J_meV": -12.7}, {"pair": "Os–Os", "distance_Å": 3.57, "neighbours": 2, "spins": "parallel", "J_meV": -0.8}, {"pair": "Os–Os", "distance_Å": 6.18, "neighbours": 12, "spins": "33% opposed", "J_meV": {"from": -17.6, "to": -2.1}}, {"pair": "Os–Os", "distance_Å": 7.13, "neighbours": 12, "spins": "67% opposed", "J_meV": {"from": -3.9, "to": -1.6}}, {"pair": "Os–Os", "distance_Å": 7.98, "neighbours": 2, "spins": "opposed", "J_meV": -4.3}, {"pair": "Os–Os", "distance_Å": 7.98, "neighbours": 10, "spins": "60% opposed", "J_meV": -1.0}, {"pair": "Os–Os", "distance_Å": 9.44, "neighbours": 24, "spins": "33% opposed", "J_meV": {"from": -0.6, "to": 2.4}}]}, "ground_state": {"method": "r²SCAN", "program": "dft", "energy_above_hull_meV_per_atom": 20, "magnetic_order": "antiferromagnetic"}, "notes_on_the_results": {"notes": ["The state that began with all its spins parallel has lost its moments, and lies 57 meV per spin above this order in r²SCAN, which is far less than parallel spins do in the model. So its spins don't follow the model, and none of these values can be relied on.", "An oxide or a halide without a gap is often a false metal, whose couplings can be far from the real crystal's.", "In this calculation it is a metal.", "All of one atom's couplings add up to: Os +80.2 meV. In such a sum each counts as positive where it favours this order. The model fades them out between 12 and 24 Å, and each sum is of the faded ones, though the chief couplings are given whole. Pairs that the crystal's symmetry relates have different couplings in this order, which no Heisenberg model on a rigid lattice would give. One cause may be that the order strains the cell, so that the pairs' lengths differ from those listed by up to 0.05 Å. The couplings are therefore averaged for all but the magnons, and then add up to: Os +23.4 meV. In the model, parallel spins lie 123 meV per spin above this order, with the structure held.", "Cooled in UppASD, the model ends in a spiral or canted state, 6.0 meV per spin below this order. That gain is 34.0% of the cooled state's energy. In that state the Os–Os pairs at 3.57 Å that are opposed in this order have a mean cosine of −0.09, and the Os–Os pairs at 6.18 Å that are parallel in this order have a mean cosine of −0.25.", "In a classical Monte Carlo (UppASD) the cooled state orders at 36 K, against 137 K in mean field. Since that state isn't the collinear order that was calculated, neither of its temperatures is given as a value. Couplings from small turns may not hold so far from the calculated order, so they suggest only that turning some spins would lower it.", "The response is on a k-mesh of 245 points, with a smearing of 0.1 eV.", "A metal's distant couplings converge slowly. In our test on 142 metals of up to 16 atoms, by the force theorem, a k-mesh 1.5 times as fine, with the couplings faded out by 36 Å, changed the mean-field temperature by a median 1%. It changed those stiffnesses and magnon speeds that we would give as values by a median 3%, and one in ten by over 14%, and it reversed the order's stability against small turns in 9 of the metals.", "The remaining notes are on the crystal's structure and ground state.", "The crystal lies 20 meV per atom above another structure of this formula, one from the Materials Project in space group P-1.", "In its magnetic order, a distortion shifts atoms by up to 0.09 Å, which is averaged out in the structure that is given.", "Spin–orbit coupling takes the ground state's density of states at the Fermi level from 0.25 to 0.33 per eV per atom."]}, "run_times": {"this_property": ["r²SCAN single point (36 atoms, 36 k-points, spin-polarised, light settings): 11 s on 16 vCPUs (AMD EPYC).", "r²SCAN single point with exchange couplings (36 atoms, 245 k-points, spin-polarised): 16 min on 16 vCPUs (Intel Xeon).", "UppASD, classical Heisenberg Monte Carlo temperature scan with the model's ground state and spin waves (8 spins and 3,704 couplings per cell, supercells of some thousands of spins): 7.8 min on 2 vCPUs (Intel Xeon).", "Together these used 4.5 vCPU-hours."]}}